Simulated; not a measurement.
{"step": "AlH3Cl* → AlH3* + Cl*", "face": "Ru(0001)", "about": "Part of a network of reactions for the thermal atomic layer deposition of Ru on itself. The slab was cut from the crystal at rev-vdW-DF2's lattice (a = 2.711, c = 4.276 Å), and is 6.4 Å thick, with its lowest 50% of atoms held. In rev-vdW-DF2's tests of this slab with Cl, CO and an adatom, a finer k-mesh than the energies' moved an energy of adsorption by up to 0.01 eV (0.5%), a wider cell (where the site was the same) by 0.01 eV (0.6%), and more held layers by 0.07 eV (3.3%), where the percentages are of those energies' mean size.", "method": "Plane-wave PAW DFT in our DFT code. rev-vdW-DF2 made the structures and vibrations, from starts that learned potentials proposed, and r²SCAN+rVV10, optB88-vdW and RPBE are single points on those structures. optB88-vdW is close kin to rev-vdW-DF2, so their agreement shows little, and RPBE has no dispersion, so it binds large fragments too weakly. A star marks what is adsorbed. Each fragment is alone in its cell on a clean face, where a film that grows is crowded and rough. Energies are electronic, with no zero-point energy unless they say so. The slab is Ru64, with its lowest 32 atoms held, in a cell of 1.02 nm² by 22.5 Å, with a dipole correction. Its k-mesh is 2×2 shifted for structures and 3×3 shifted for energies, which are extrapolated from a Gaussian smearing of 0.2 eV. Each energy had a search for lower electronic states. rev-vdW-DF2's also tested for a magnet, and the other methods have spin only where it found one. Wavenumbers are with the slab held still, so by the reduced mass the stretch of a bond to one of its atoms is too low, by up to about half where that atom is much the lighter. Reactants and products are each at their lowest found, and apart, from runs that aren't among those timed here. Atoms count as bonded within 1.22 times the sum of their covalent radii plus 0.1 Å, and hollows of different stacking aren't told apart.", "search": "The learned potential PET-MAD began 18 scans and 40 guesses with the bonds half made, and refined the lowest, which it also tried at 24 other places. Another learned potential climbed from 32 copies of the lowest tops. DFT tried 3 of the lowest paths, and a lower one may exist. Moves between sites and conformers are taken to be faster than the step. One calculator jumped between all these structures, which is the likely cause of any warning on its trajectory's energy.", "known_errors": ["Against 15 barriers of small molecules on Ru, Rh, Ir and NiAl, derived from measurements (three are those of functionals that match molecular beams, one of them RPBE), the mean absolute error was 0.41 eV (46% of the mean size) in rev-vdW-DF2, 0.50 (55%) in r²SCAN+rVV10, 0.35 (39%) in optB88-vdW and 0.16 (18%) in RPBE. On average rev-vdW-DF2 put the 7 from the gas 0.56 eV (77%) too low, the 5 splittings on the surface 0.29 eV (31%) too low and the 3 recombinations 0.28 eV (22%) too high. In rev-vdW-DF2, 29 differences between them of over 0.2 eV (0.87 on average) were 58% off, and 86% had the right sign. So rev-vdW-DF2 missed our pass mark (0.2 eV and 25%, with differences under 50% off and 85% right in sign). RPBE met it. Trends between faces are barely tested. No measured case had a halogen, a precursor or a large ligand, or was on Mo or a silicide.", "In all 26 whole reactions that were checked against tabulated enthalpies (of metal halides, carbonyls and RuO₄), all four methods put the way from the gaseous precursor to the film too far uphill, by a mean 1.6 to 1.9 eV a molecule (47% to 57% of the mean size). Their spread doesn't show this error, and how it's shared among the steps is unknown.", "A random 162 steps were searched again on PET-MAD alone, about three times as hard and from another seed. In rev-vdW-DF2 its top was over 0.1 eV lower (about 14% of a typical barrier) in 24, and that much higher in 11. Only 10 of the lower ones were converged saddles that lead to the products, and those were at most 0.5 eV lower.", "As a test of the program alone, VASP made r²SCAN+rVV10 single points on the same structures for 1099 steps of smaller fragments without spin. Its barriers differed from our DFT code's by a mean 0.004 eV (0.6% of their mean size), and by at most 0.03."], "outcome": "The top is a saddle that was converged on DFT's forces, with a negative curvature along its mode. DFT relaxations from its two sides gave the structures before and after it. Those could stop at 0.05 eV/Å, so either may be a shelf and no true minimum. It's the highest point of a path of several stages, not all of which DFT followed. This stage only stretches the bond past its limit, and the step then ends over a later saddle, 0.25 eV lower in rev-vdW-DF2.", "top_above_the_reactants_eV": {"rev-vdW-DF2": 0.78, "r²SCAN+rVV10": 0.86, "optB88-vdW": 0.76, "RPBE": 1.03, "range": "0.27 eV, 31% of their mean size (0.10 eV without RPBE)"}, "reaction_energy_eV": {"rev-vdW-DF2": 0.31, "r²SCAN+rVV10": 0.38, "optB88-vdW": 0.34, "RPBE": 0.65, "range": "0.34 eV, 81% of their mean size (0.07 eV without RPBE)", "signs": "agree"}, "rates": {"about": "By transition-state theory, at kT/h over the highest in free energy of the top and the two sides, with no tunnelling, diffusion or count of equivalent paths. Where two fragments meet, a constant is per site, and is to be multiplied by both coverages. The adsorbate's atoms vibrate harmonically on a rigid slab, with imaginary modes and those under 50 cm⁻¹ raised to that, which understates the entropy of what is loosely bound.", "°C": [200, 300, 400], "forward": {"rev-vdW-DF2_zero_point_change_to_the_top_eV": -0.03, "rev-vdW-DF2_prefactor_over_the_top_at_300_°C_per_s": "2.7e+12", "log10_rate_constant_per_s": {"rev-vdW-DF2": [4.4, 5.8, 6.8], "r²SCAN+rVV10": [3.5, 5.1, 6.2], "optB88-vdW": [4.5, 6.0, 6.9], "RPBE": [1.7, 3.6, 4.9], "range": [2.8, 2.4, 2.0], "range_without_RPBE": [1.0, 0.9, 0.7]}}, "backward": {"rev-vdW-DF2_zero_point_change_to_the_top_eV": -0.01, "rev-vdW-DF2_prefactor_over_the_top_at_300_°C_per_s": "7.6e+12", "log10_rate_constant_per_s": {"rev-vdW-DF2": [8.0, 8.9, 9.5], "r²SCAN+rVV10": [7.8, 8.7, 9.4], "optB88-vdW": [8.5, 9.3, 9.9], "RPBE": [9.0, 9.7, 10.2], "range": [1.2, 1.0, 0.8], "range_without_RPBE": [0.7, 0.6, 0.5]}}}, "in_rev-vdW-DF2": {"apart": {"AlH3Cl*": "Al to 3 Ru; H to 1 Ru (×3)", "AlH3*": "Al to 3 Ru; H to 1 Ru (×2)", "Cl*": "Cl to 3 Ru"}, "along_the_path": {"before": {"eV_against_the_top_on_the_structures_mesh": -0.11, "parting_Al1–Cl2_Å": 2.31, "bonded": "Al to 3 Ru; Cl to 1 Ru; H to 1 Ru (×2)"}, "top": {"eV_against_the_top_on_the_structures_mesh": 0.0, "parting_Al1–Cl2_Å": 2.46, "bonded": "Al to 3 Ru; Cl to 1 Ru; H to 1 Ru (×2)"}, "after": {"eV_against_the_top_on_the_structures_mesh": -0.26, "parting_Al1–Cl2_Å": 3.1, "bonded": "Al to 3 Ru; Cl to 3 Ru; H to 1 Ru (×2)"}}, "at_the_top": {"bonds_to_the_slab_Å": {"Al1–Ru(s)": [2.53, 2.55, 2.89], "Cl2–Ru(s)": [2.44], "H4–Ru(s)": [1.67], "H5–Ru(s)": [1.69]}, "own_bonds_Å": {"Al1–Cl2": 2.46, "Al1–H3": 1.58, "Al1–H4": 1.95, "Al1–H5": 1.89}, "bader_charge_e": 0.06, "bader_charges_e": {"Al1": 2.1, "Cl2": -0.62, "H3": -0.68, "H4": -0.36, "H5": -0.39}, "work_function_eV": {"clean": 5.3, "with_it": 5.3}, "d_band_centre_of_the_bonded_atoms_when_clean_eV": -1.46, "largest_move_of_a_slab_atom_Å": 0.08, "wavenumbers_cm-1": "81i 64 147 156 243 274 288 378 476 540 662 799 1705 1746 1903", "structure_Å": "Al1 0.00 0.00 2.12; Cl2 1.65 1.82 2.28; H3 -0.26 -0.26 3.65; H4 0.59 -1.81 1.69; H5 -1.36 1.24 1.66; Ru(s) -1.07 0.94 0.03; Ru(s) 0.37 -1.47 0.06; Ru(s) 1.73 0.94 0.01"}}, "run_times": ["a search for a fragment's poses with the learned potential PET-MAD (69 atoms): 121 s on 16 vCPUs (AMD EPYC).", "a search for a step's saddles with the learned potential PET-MAD (69 atoms): 941 s on 16 vCPUs (AMD EPYC).", "rev-vdW-DF2 search for a saddle and its ends in our DFT code, with the learned potential PET-MAD choosing the steps, 4 runs (69 atoms): 589 to 1,264 s each on 16 vCPUs (AMD EPYC, Intel Xeon).", "rev-vdW-DF2 relaxation of a slab in our DFT code (64 atoms): 29 s on 16 vCPUs (AMD EPYC).", "rev-vdW-DF2 single point on a slab in our DFT code, with a search for lower electronic states, 3 runs (64 to 69 atoms): 16 to 310 s each on 16 vCPUs (AMD EPYC).", "r²SCAN+rVV10 single point on a slab in our DFT code, with a search for lower electronic states, 2 runs (64 to 69 atoms): 130 to 140 s each on 16 vCPUs (AMD EPYC).", "optB88-vdW single point on a slab in our DFT code, with a search for lower electronic states, 2 runs (64 to 69 atoms): 32 to 47 s each on 16 vCPUs (AMD EPYC, Intel Xeon).", "RPBE single point on a slab in our DFT code, with a search for lower electronic states, 2 runs (64 to 69 atoms): 24 to 68 s each on 16 vCPUs (AMD EPYC, Intel Xeon).", "searches for saddles and their ends with a learned potential, and not DFT (69 atoms): 13 s on one shared H100.", "rev-vdW-DF2 force constants of an adsorbate by finite differences in our DFT code (69 atoms): 323 s on 16 vCPUs (AMD EPYC)."]}